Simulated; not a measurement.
{"formula": "Sr2CoTaO6", "space_group": "C2/m", "property": "Bader charges", "method": {"name": "r²SCAN+U (U = 2.3 eV on Co), with Bader's analysis of the density", "program": "our DFT code", "known_error": "In our tests on over 100 crystals, our DFT code's and VASP's mean charges of an element differed by 0.01 e in the median, and by about 0.3 e at most, in perchlorates, where our DFT code's match a calculation with all the electrons."}, "notes": ["A Bader charge is not an oxidation state: in a salt it's usually smaller, and in an alloy it also counts how the atoms share the space.", "Our own script averages the atoms' charges, and gives any maximum of the density on a bond between two like atoms of a non-metal or metalloid to those atoms.", "The values leave out spin–orbit coupling.", "The remaining notes are on the crystal's structure and ground state.", "In a compound of low-spin Fe, Co or Ni without moments, the gap in r²SCAN+U can be too wide as well as too narrow."], "structure": {"cell": {"a": 9.52, "b": 5.497, "c": 5.496, "beta": 125.26}, "sites": [["Sr", "4i", 0.25, 0, 0.75], ["Co", "2a", 0, 0, 0], ["Ta", "2d", 0, 0.5, 0.5], ["O", "4i", 0.2464, 0, 0.2436], ["O", "8j", 0.0014, 0.2464, 0.2479]], "relaxed_in": "r²SCAN+U (U = 2.3 eV on Co)", "starting_structure": "a calculated one from the Alexandria database"}, "values": {"mean_charges_e": {"Sr": 1.63, "Co": 1.59, "Ta": 2.94, "O": -1.3}, "mean_basin_volumes_Å3": {"Sr": 15.2, "Co": 7.0, "Ta": 8.7, "O": 11.9}}, "ground_state": {"method": "r²SCAN+U", "program": "our DFT code", "energy_above_hull_meV_per_atom": 0, "magnetic_order": "none"}, "notes_on_the_results": {"notes": ["The remaining notes are on the crystal's structure and ground state.", "The crystal's structure is within 0.1 Å of space group Fm-3m.", "The crystal's relaxation began in space group C2 with 40 atoms in the primitive cell, and ended within 0.03 Å of the higher symmetry of space group C2/m."]}, "run_times": {"this_property": ["Our DFT code, r²SCAN+U single point with Bader charges (40 atoms, 80 k-points): 2.2 min on 16 vCPUs (Intel Xeon)."]}}